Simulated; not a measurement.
{"formula": "Sr2Rh4BiSb3", "space_group": "P-4m2", "property": "orbital make-up of the electronic states", "method": {"name": "r²SCAN, with Löwdin's projections of the states", "program": "our DFT code", "known_error": "In our tests on 61 crystals, our DFT code and VASP agreed within 0.05 eV on a centre and 1 point on a share nine times in ten, but another choice of orbitals often changes a share by 10 to 60% of itself, and typically moves a centre by 0.1 eV, or by 0.3 for an early metal's d and 0.7 for a metal's p."}, "notes": ["Our DFT code projects the states on free atoms' orbitals, made orthogonal by Löwdin's method, and our own script averages over energy, so counts and shares are approximate.", "A shell's centre is the mean energy of the middle 80% of its filled states, over all its element's atoms, and its marks are the means around their 10% and 90% points. Its count includes its share of the bonds, so a formally empty shell has one too.", "Energies are from the Fermi level, and states are counted down to −12 eV, or −17 for Bi 6s, Bi 6p, Sb 5s and Sb 5p. A shell may have gaps between its marks, so its centre is a mean and needn't be a level. Weight in a distant band can pull a mark far out, and the centre too.", "Densities of states are of both spins, and are converged to about 5%, except beside narrow peaks and in dips. Those at the Fermi level are averaged over about 0.1 eV, so beside a steep edge they take in its tail.", "The rest of the states lies in shells that aren't named, such as most elements' outer s, or in no orbital, as between the atoms. Most metals' empty p shells aren't projected on, so their neighbours' counts and shares take in part of that weight.", "The empty d shell of Sr is projected on for the shares, and not for the counts.", "The d shell of Sr is wide enough to take in part of the neighbours' states, so its weight at the Fermi level can be too high.", "These states are calculated without spin–orbit coupling, which would split Bi 6p and Sb 5p."], "caution": "The crystal's structure or ground state is in some doubt; see the notes after the results.", "structure": {"cell": {"a": 4.611, "c": 10.637}, "sites": [["Sr", "2g", 0, 0.5, 0.2451], ["Rh", "1a", 0, 0, 0], ["Rh", "1b", 0.5, 0.5, 0], ["Rh", "2g", 0, 0.5, 0.6306], ["Bi", "1c", 0.5, 0.5, 0.5], ["Sb", "1d", 0, 0, 0.5], ["Sb", "2g", 0, 0.5, 0.8755]], "relaxed_in": "r²SCAN", "starting_structure": "a calculated one from the Alexandria database"}, "values": {"filled_shells": {"Rh 4d": {"electrons_per_atom": 8.6, "centre_eV": -2.46, "lower_mark_eV": -4.3, "upper_mark_eV": -1.0}, "Bi 6s": {"electrons_per_atom": 1.7, "centre_eV": -11.54, "lower_mark_eV": -12.7, "upper_mark_eV": -5.5}, "Bi 6p": {"electrons_per_atom": 3.4, "centre_eV": -3.61, "lower_mark_eV": -6.6, "upper_mark_eV": -0.7}, "Sb 5s": {"electrons_per_atom": 1.6, "centre_eV": -10.07, "lower_mark_eV": -10.8, "upper_mark_eV": -5.8}, "Sb 5p": {"electrons_per_atom": 3.6, "centre_eV": -3.67, "lower_mark_eV": -5.2, "upper_mark_eV": -0.8}}, "states_at_the_fermi_level_per_eV_per_atom": 0.58, "mean_states_per_eV_per_atom_in_ranges_from_the_fermi_level": {"−1.5 to 0 eV": 0.63, "−0.3 to 0 eV": 0.61, "0 to 0.3 eV": 0.63, "0 to 1.5 eV": 0.45}, "shares_at_the_fermi_level_percent": {"Rh 4d": 49, "Sb 5p": 22, "Sr 4d": 13, "Bi 6p": 6, "Sb 5s": 2, "Bi 6s": 2, "the rest": 6}, "states_at_the_fermi_level_per_eV_per_atom_of_its_element": {"Sr 4d": 0.38, "Rh 4d": 0.71, "Bi 6s": 0.088, "Bi 6p": 0.33, "Sb 5s": 0.045, "Sb 5p": 0.43}}, "ground_state": {"method": "r²SCAN", "program": "our DFT code", "energy_above_hull_meV_per_atom": 28, "magnetic_order": "antiferromagnetic", "kind_of_order_is_decided_in_this_method": false}, "notes_on_the_results": {"notes": ["Within 1.5 eV of the Fermi level the density of states, per eV and atom and averaged over about 0.1 eV, is highest (0.78) at −1.25 eV. Within 1.5 eV of the Fermi level it is lowest (0.30) at +1.20 eV.", "The remaining notes are on the crystal's structure and ground state.", "The magnetic order is undecided, since the lowest states are too close to rank with confidence. DFT often gives a metal weak moments that the real one lacks, so this one's may not be real.", "The ground state leaves out spin–orbit coupling, which is strong on Rh, and can change or remove the moments, and with them the order and any gap."]}, "run_times": {"this_property": ["Our DFT code, r²SCAN single point with density of states, 2 runs (20 atoms, 192 k-points, 784-point k-mesh for the density of states, spin-polarised): 2.7 to 3.1 min each on 16 vCPUs (AMD EPYC).", "Of these, the runs added for the analysis of the shells (methods run: r²SCAN) used 50 vCPU-minutes.", "Of these, the runs added for the analysis of the Fermi level (methods run: r²SCAN) used 44 vCPU-minutes.", "A calculation may also rest on runs that weren't added for it."]}}